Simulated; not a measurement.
{"guest": "S", "face": "CoSi(100)", "about": "S in place of Si, from the face inwards. That bears on whether it gathers at the face of a growing film of CoSi, or is buried in it. The face was cut from the crystal with a = 4.42 Å, with Co and Si outermost. In r²SCAN+rVV10 a thinner clean slab has a lower magnetic state, which isn't used.", "method": "Plane-wave PAW DFT in VASP 6.6.1, with its usual datasets at 450 eV. rev-vdW-DF2 made the structures, from the proposals of the learned potential PET-MAD. RPBE, BEEF-vdW and r²SCAN+rVV10 are single points on those, with all lengths scaled to each one's own lattice. The face is an ideal one, in a small cell with no other defect, and energies are electronic unless they say otherwise. The slab is Co40Si40, 9.7 Å thick with its lowest 24 atoms held, in a cell of 0.78 nm² by 23.3 Å. Its k-mesh is 3×3 for structures and 4×4 shifted for energies, which are extrapolated from a Gaussian smearing of 0.2 eV, and have a dipole correction. The slab's runs have no spin, and each state was tested for a magnet from one start in rev-vdW-DF2. Against rev-vdW-DF2's, lengths are +0.9% in RPBE, +0.3% in BEEF-vdW, -0.9% in r²SCAN+rVV10. The guest is counted from H2S less H2, in the gas, and the atom that it replaces from solid Si, which needn't be in equilibrium with this compound.", "search": "One Si atom was replaced in each of 4 of its planes. At each site, PET-MAD relaxed 32 starts up to 1.5 Å off the site, and DFT the lowest one or two that stayed within 2.4 Å of it and left the other atoms on theirs. Any structure in which whole planes of the film had slid was set aside, even if lower, since these values are for the unfaulted film. The guest may be lower between the atoms, on top of the face, or where a neighbour has filled the site, none of which is sought here, and nor is any barrier.", "known_errors": ["Our check against measurements, mostly quoted ones, had only lone atoms in pure metals, with no halogen and only two on a lattice site. It added the interstitials' zero-point energies. For the deepest H's energy against the enthalpy of solution in the bulk, in 14 cases (H), rev-vdW-DF2 was off by a mean 0.11 eV (24% of their mean size), and by 21% in the changes between them, which met our mark. The first figure is 42% in RPBE, 52% in BEEF-vdW and 23% in r²SCAN+rVV10. For the face's state against the deepest, beside the enthalpy of segregation, in 15 cases (C, S, Si and H), rev-vdW-DF2 was off by a mean 0.29 eV (23% of their mean size), and by 56% in the changes between them, which missed our mark. The first figure is 25% in RPBE, 25% in BEEF-vdW and 30% in r²SCAN+rVV10. Those on a lattice site were off by 0.70 eV (50%) and 0.75 eV (79%), against measurements that we had marked beforehand as weak.", "In random samples, the differences between a case's states and tops moved by a mean 0.01 eV (1% of their mean size) and at most 0.10 eV, in 174 cases, with two more k-points each way in rev-vdW-DF2. Lone atoms' formation energies then moved by a mean 0.01 eV (1% of their mean size) and at most 0.14 eV, in 171 cases. The Bader charges' grid wasn't tested.", "Our DFT code, a second code with its own datasets, differed on the energies between states and tops by a mean 0.02 eV (1% of their mean size) and at most 0.14 eV, in 122 cases, and in r²SCAN+rVV10 by a mean 0.02 eV (1% of their mean size) and at most 0.15 eV, in 122 cases. It didn't repeat the formation energies.", "On lattice sites, a larger slab moved those differences in rev-vdW-DF2 by a mean 0.11 eV (13% of their mean size) and at most 0.53 eV, in 18 cases, and the formation energies by a mean 0.09 eV (5% of their mean size) and at most 0.59 eV, in 20 cases.", "Between the atoms, a larger slab moved those differences in rev-vdW-DF2 by a mean 0.08 eV (4% of their mean size) and at most 0.37 eV, in 9 cases, and the formation energies by a mean 0.05 eV (4% of their mean size) and at most 0.20 eV, in 9 cases.", "With three times the starts, on the same potential, 1 of 119 states and 1 of 15 tops were new or over 0.05 eV lower."], "sites": [{"site_under_the_outermost_atoms_Å": 0.0, "the_guest_lies": "beside or over the vacancy, rather than in it", "formation_energy_eV": {"rev-vdW-DF2": -0.22, "RPBE": 0.29, "BEEF-vdW": -0.02, "r²SCAN+rVV10": -0.08, "range": "0.51 eV, 334% of their mean size", "signs": "differ"}, "energy_over_that_at_4.4_Å_eV": {"rev-vdW-DF2": -2.04, "RPBE": -2.21, "BEEF-vdW": -2.21, "r²SCAN+rVV10": -2.33, "range": "0.29 eV, 13% of their mean size", "signs": "agree"}, "in_rev-vdW-DF2": {"move_off_the_site_Å": 1.15, "height_over_the_clean_face's_outermost_atoms_Å": 0.8, "nearest_neighbours_Å": {"Co": [2.14, 2.21, 2.22]}, "bader_charge_e": -0.48, "largest_move_of_a_film_atom_Å": 0.18, "it_and_its_neighbours_Å": "S 0.00 0.00 0.80; Co -1.39 0.03 -0.82; Co 0.00 -2.05 -0.03; Co 0.02 2.07 0.01"}}, {"site_under_the_outermost_atoms_Å": 0.6, "the_guest_lies": "beside or over the vacancy, rather than in it", "formation_energy_eV": {"rev-vdW-DF2": 0.35, "RPBE": 0.84, "BEEF-vdW": 0.54, "r²SCAN+rVV10": 0.43, "range": "0.49 eV, 91% of their mean size", "signs": "agree"}, "energy_over_that_at_4.4_Å_eV": {"rev-vdW-DF2": -1.47, "RPBE": -1.66, "BEEF-vdW": -1.65, "r²SCAN+rVV10": -1.82, "range": "0.35 eV, 21% of their mean size", "signs": "agree"}, "in_rev-vdW-DF2": {"move_off_the_site_Å": 1.44, "height_over_the_clean_face's_outermost_atoms_Å": 0.66, "nearest_neighbours_Å": {"Si": [2.27], "Co": [2.31, 2.32, 2.33]}, "bader_charge_e": -0.78, "largest_move_of_a_film_atom_Å": 0.15, "it_and_its_neighbours_Å": "S 0.00 0.00 0.66; Si -1.44 -1.63 0.00; Co -2.10 0.68 -0.04; Co 2.09 0.65 -0.11; Co 0.89 -1.55 -0.84"}}, {"site_under_the_outermost_atoms_Å": 3.0, "the_guest_lies": "in the site", "formation_energy_eV": {"rev-vdW-DF2": 1.61, "RPBE": 2.31, "BEEF-vdW": 2.01, "r²SCAN+rVV10": 2.03, "range": "0.70 eV, 35% of their mean size", "signs": "agree"}, "energy_over_that_at_4.4_Å_eV": {"rev-vdW-DF2": -0.21, "RPBE": -0.2, "BEEF-vdW": -0.19, "r²SCAN+rVV10": -0.22, "range": "0.03 eV, 15% of their mean size", "signs": "agree"}, "in_rev-vdW-DF2": {"move_off_the_site_Å": 0.06, "height_over_the_clean_face's_outermost_atoms_Å": -2.93, "nearest_neighbours_Å": {"Co": [2.2, 2.21, 2.27, 2.33, 2.4, 2.41, 2.46]}, "bader_charge_e": -0.57, "largest_move_of_a_film_atom_Å": 0.18, "it_and_its_neighbours_Å": "S 0.00 0.00 -2.93; Co 0.06 0.88 -0.92; Co -2.07 -0.03 -2.17; Co -0.83 2.11 -3.05; Co 1.34 -1.31 -4.32; Co -0.83 -2.24 -3.04; Co 2.28 -0.03 -2.17; Co 0.08 0.86 -5.23"}}, {"site_under_the_outermost_atoms_Å": 4.4, "the_guest_lies": "in the site", "formation_energy_eV": {"rev-vdW-DF2": 1.82, "RPBE": 2.5, "BEEF-vdW": 2.19, "r²SCAN+rVV10": 2.25, "range": "0.68 eV, 31% of their mean size", "signs": "agree"}, "in_rev-vdW-DF2": {"move_off_the_site_Å": 0.06, "height_over_the_clean_face's_outermost_atoms_Å": -4.39, "nearest_neighbours_Å": {"Co": [2.23, 2.26, 2.26, 2.29, 2.33, 2.41, 2.42]}, "bader_charge_e": -0.58, "largest_move_of_a_film_atom_Å": 0.09, "it_and_its_neighbours_Å": "S 0.00 0.00 -4.39; Co -2.07 0.07 -5.23; Co -0.83 -2.10 -4.35; Co 0.09 -0.82 -6.50; Co 1.33 1.34 -3.09; Co 0.07 -0.80 -2.21; Co -0.83 2.26 -4.36; Co 2.27 0.07 -5.23"}}], "doubts": ["Some of these results are doubtful; see the notes after them."], "notes_on_the_results": {"doubts": ["The clean slab may be a magnet, as its test with spin gave no usable energy."]}, "run_times": ["rev-vdW-DF2 single points on a crystal at several volumes in VASP, 2 runs (2 to 8 atoms): 395 to 525 s each on 16 vCPUs (AMD EPYC).", "RPBE single points on a crystal at several volumes in VASP, 2 runs (2 to 8 atoms): 23 to 93 s each on 16 vCPUs (AMD EPYC).", "BEEF-vdW single points on a crystal at several volumes in VASP, 2 runs (2 to 8 atoms): 395 to 598 s each on 16 vCPUs (AMD EPYC).", "r²SCAN+rVV10 single points on a crystal at several volumes in VASP, 2 runs (2 to 8 atoms): 354 to 367 s each on 16 vCPUs (AMD EPYC).", "a search with the learned potential PET-MAD, 5 runs (80 atoms): 47 to 114 s each on 16 vCPUs (AMD EPYC, Intel Xeon).", "rev-vdW-DF2 relaxation of a slab in VASP, with the learned potential PET-MAD choosing the steps, 8 runs (80 atoms): 760 to 1,452 s each on 16 vCPUs (AMD EPYC, Intel Xeon).", "rev-vdW-DF2 single point on a slab in VASP, with Bader's charges by critic2, 7 runs (80 atoms): 690 to 1,039 s each on 16 vCPUs (AMD EPYC, Intel Xeon).", "RPBE, BEEF-vdW and r²SCAN+rVV10 single points on a slab in VASP, 5 runs (80 atoms): 2,099 to 6,302 s each on 16 vCPUs (AMD EPYC).", "rev-vdW-DF2 test for spin in VASP, 5 runs (80 atoms): 2,693 to 13,513 s each on 16 vCPUs (AMD EPYC, Intel Xeon).", "rev-vdW-DF2 relaxation of a molecule, and its single points in four functionals, in VASP, 2 runs (2 to 3 atoms): 132 to 206 s each on 16 vCPUs (AMD EPYC)."]}